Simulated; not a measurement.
{"material": "amorphous P₀.₇Y₀.₃O₁.₆N₀.₄ on GaN", "family": "amorphous insulators on GaN and silicon carbide", "design": {"channel": "GaN", "host": "P", "guest": "Y", "share": 0.3, "nitrogen": 0.2}, "what": "one periodic stack of amorphous P₀.₇Y₀.₃O₁.₆N₀.₄ and GaN(0001), with two interfaces", "formula": "Ga120Y12H18N138O70P28", "method": "Quenched from the melt with the learned potential PET-MAD, and partly relaxed in r²SCAN with the channel's inner planes held. The barriers use this stack's line-up, HSE06 edges for the channel, and dielectric-dependent PBE0 edges for the vibrating glass. The channel is two mirrored halves, whose backs are capped with hydrogen and face each other across a gap.", "check_against_measurements": {"summary": "Barriers for holes were compared with 18 photoemission values from three groups, mostly of simple oxides on GaN. A change of insulator within one group's values was 0.63 eV off, against 1.03 eV for predicting no change, but among the metal oxides alone it was hardly better than predicting no change. Barriers for electrons failed the same check (1.6 eV off, no better than no change), and oxynitrides, the interface's own dipole and the other properties are unchecked.", "properties": {"barrier for holes": {"bar": "missed, with an error in a change of 0.63 eV, where 0.5 was allowed and predicting no change gives 1.03", "least_change_taken_as_resolved": "0.65 eV"}}, "failed": {"barrier for electrons": "an error in a change of 1.63 eV, against a bar of 0.50 and 1.60 for predicting no change"}}, "known_limit": "Against 12 measured cases on GaN and SiC, ten of this method's conduction edges were within about 0.8 eV, as often high as low. MgO's was about 3 eV too low, and that of an oxide of Al and Ti 1.5 eV too high. So a change in the barrier for electrons between insulators was no better than predicting none.", "caveats": ["By our own rule, a cell is partly crystallised if its cations' strongest Bragg peak is over half a perfect crystal's. Glassy ones have 0.15 to 0.4 of it, and some lie between.", "The hybrid's gaps of these glasses can miss those of real films by about 2 eV either way. Silica's is 9.9 eV against a measured 8.9 (Afanas'ev and Stesmans, 2000), and MgO's barriers on GaN are 2.3 eV for holes and 0.1 for electrons, against a measured 1.2 and 2.8 (Supardan and colleagues, 2019)."], "quench_ps": 13.8, "partly_crystallised": false, "strongest_bragg_peak_of_the_cations": 0.19, "barriers_ev": {"electrons": 4.014, "holes": 0.297}, "r2scan_gap_at_one_k_point_ev": 0.126, "largest_force_left_ev_angstrom": 0.354, "structure_from_learned_potential": {"lattice_angstrom": [[9.567, 5.524, 0.0], [-9.567, 5.524, 0.0], [0.0, 0.0, 49.769]], "sites_fractional": [["Ga", 0.9913, 0.4996, 0.5622], ["Ga", 0.1697, 0.8292, 0.5668], ["Ga", 0.999, 0.999, 0.5667], ["Ga", 0.1661, 0.3314, 0.5591], ["Ga", 0.323, 0.658, 0.5652], ["Ga", 0.326, 0.1656, 0.5648], ["Ga", 0.4968, 0.5004, 0.5632], ["Ga", 0.6589, 0.8305, 0.566], ["Ga", 0.496, 0.0025, 0.5629], ["Ga", 0.664, 0.3347, 0.5614], ["Ga", 0.8288, 0.6626, 0.5667], ["Ga", 0.8311, 0.1642, 0.5578], ["N", 0.1624, 0.6616, 0.5504], ["N", 0.3287, 0.0002, 0.5511], ["N", 0.1613, 0.1618, 0.5497], ["N", 0.333, 0.5014, 0.5491], ["N", 0.4919, 0.8301, 0.5522], ["N", 0.4953, 0.3323, 0.5511], ["N", 0.6652, 0.6682, 0.552], ["N", 0.8278, 0.9948, 0.5517], ["N", 0.6658, 0.1677, 0.55], ["N", 0.8261, 0.5005, 0.5489], ["N", 0.9991, 0.8299, 0.5537], ["N", 0.9965, 0.3323, 0.5503], ["Ga", 0.1672, 0.6671, 0.5118], ["Ga", 0.3315, 0.9995, 0.5121], ["Ga", 0.1661, 0.1645, 0.5113], ["Ga", 0.3346, 0.5019, 0.5108], ["Ga", 0.4987, 0.8321, 0.5125], ["Ga", 0.4984, 0.3331, 0.5117], ["Ga", 0.6674, 0.6669, 0.5124], ["Ga", 0.8331, 0.9972, 0.5117], ["Ga", 0.6654, 0.1667, 0.5105], ["Ga", 0.8326, 0.5012, 0.5109], ["Ga", 0.0002, 0.8322, 0.5134], ["Ga", 0.0004, 0.3347, 0.5105], ["N", 0.0, 0.5, 0.4987], ["N", 0.1667, 0.8333, 0.4987], ["N", 0.0, 0.0, 0.4987], ["N", 0.1667, 0.3333, 0.4987], ["N", 0.3333, 0.6667, 0.4987], ["N", 0.3333, 0.1667, 0.4987], ["N", 0.5, 0.5, 0.4987], ["N", 0.6667, 0.8333, 0.4987], ["N", 0.5, 0.0, 0.4987], ["N", 0.6667, 0.3333, 0.4987], ["N", 0.8333, 0.6667, 0.4987], ["N", 0.8333, 0.1667, 0.4987], ["Ga", 0.0, 0.5, 0.4594], ["Ga", 0.1667, 0.8333, 0.4594], ["Ga", 0.0, 0.0, 0.4594], ["Ga", 0.1667, 0.3333, 0.4594], ["Ga", 0.3333, 0.6667, 0.4594], ["Ga", 0.3333, 0.1667, 0.4594], ["Ga", 0.5, 0.5, 0.4594], ["Ga", 0.6667, 0.8333, 0.4594], ["Ga", 0.5, 0.0, 0.4594], ["Ga", 0.6667, 0.3333, 0.4594], ["Ga", 0.8333, 0.6667, 0.4594], ["Ga", 0.8333, 0.1667, 0.4594], ["N", 0.1667, 0.6667, 0.4465], ["N", 0.3333, 1.0, 0.4465], ["N", 0.1667, 0.1667, 0.4465], ["N", 0.3333, 0.5, 0.4465], ["N", 0.5, 0.8333, 0.4465], ["N", 0.5, 0.3333, 0.4465], ["N", 0.6667, 0.6667, 0.4465], ["N", 0.8333, 1.0, 0.4465], ["N", 0.6667, 0.1667, 0.4465], ["N", 0.8333, 0.5, 0.4465], ["N", 0.0, 0.8333, 0.4465], ["N", 1.0, 0.3333, 0.4465], ["Ga", 0.1667, 0.6667, 0.4072], ["Ga", 0.3333, 1.0, 0.4072], ["Ga", 0.1667, 0.1667, 0.4072], ["Ga", 0.3333, 0.5, 0.4072], ["Ga", 0.5, 0.8333, 0.4072], ["Ga", 0.5, 0.3333, 0.4072], ["Ga", 0.6667, 0.6667, 0.4072], ["Ga", 0.8333, 1.0, 0.4072], ["Ga", 0.6667, 0.1667, 0.4072], ["Ga", 0.8333, 0.5, 0.4072], ["Ga", 0.0, 0.8333, 0.4072], ["Ga", 1.0, 0.3333, 0.4072], ["N", 0.0, 0.5, 0.3943], ["N", 0.1667, 0.8333, 0.3943], ["N", 0.0, 0.0, 0.3943], ["N", 0.1667, 0.3333, 0.3943], ["N", 0.3333, 0.6667, 0.3943], ["N", 0.3333, 0.1667, 0.3943], ["N", 0.5, 0.5, 0.3943], ["N", 0.6667, 0.8333, 0.3943], ["N", 0.5, 0.0, 0.3943], ["N", 0.6667, 0.3333, 0.3943], ["N", 0.8333, 0.6667, 0.3943], ["N", 0.8333, 0.1667, 0.3943], ["Ga", 0.0, 0.5, 0.355], ["Ga", 0.1667, 0.8333, 0.355], ["Ga", 0.0, 0.0, 0.355], ["Ga", 0.1667, 0.3333, 0.355], ["Ga", 0.3333, 0.6667, 0.355], ["Ga", 0.3333, 0.1667, 0.355], ["Ga", 0.5, 0.5, 0.355], ["Ga", 0.6667, 0.8333, 0.355], ["Ga", 0.5, 0.0, 0.355], ["Ga", 0.6667, 0.3333, 0.355], ["Ga", 0.8333, 0.6667, 0.355], ["Ga", 0.8333, 0.1667, 0.355], ["N", 0.1667, 0.6667, 0.3422], ["N", 0.3333, 1.0, 0.3422], ["N", 0.1667, 0.1667, 0.3422], ["N", 0.3333, 0.5, 0.3422], ["N", 0.5, 0.8333, 0.3422], ["N", 0.5, 0.3333, 0.3422], ["N", 0.6667, 0.6667, 0.3422], ["N", 0.8333, 1.0, 0.3422], ["N", 0.6667, 0.1667, 0.3422], ["N", 0.8333, 0.5, 0.3422], ["N", 0.0, 0.8333, 0.3422], ["N", 1.0, 0.3333, 0.3422], ["H", 0.3333, 1.0, 0.3217], ["H", 0.1667, 0.1667, 0.3217], ["H", 0.3333, 0.5, 0.3217], ["H", 0.5, 0.8333, 0.3217], ["H", 0.6667, 0.6667, 0.3217], ["H", 0.6667, 0.1667, 0.3217], ["H", 0.8333, 0.5, 0.3217], ["H", 0.0, 0.8333, 0.3217], ["H", 1.0, 0.3333, 0.3217], ["Ga", 0.0012, 0.5016, 0.001], ["Ga", 0.1679, 0.8319, 0.0012], ["Ga", 0.0017, 0.0009, 0.0021], ["Ga", 0.166, 0.3311, 0.0026], ["Ga", 0.3422, 0.6683, 0.9996], ["Ga", 0.334, 0.1615, 0.0024], ["Ga", 0.4944, 0.4848, 0.9977], ["Ga", 0.6663, 0.8338, 0.0032], ["Ga", 0.4985, 0.9988, 0.0028], ["Ga", 0.6759, 0.339, 0.0005], ["Ga", 0.8349, 0.6656, 0.9983], ["Ga", 0.8362, 0.1672, 0.0006], ["N", 0.1733, 0.6661, 0.0117], ["N", 0.3315, 0.996, 0.0151], ["N", 0.1687, 0.1653, 0.0141], ["N", 0.3362, 0.498, 0.0115], ["N", 0.4997, 0.8331, 0.0144], ["N", 0.5041, 0.3299, 0.0129], ["N", 0.6617, 0.6592, 0.0104], ["N", 0.8346, 0.0003, 0.0138], ["N", 0.6696, 0.1673, 0.0118], ["N", 0.8377, 0.5046, 0.0144], ["N", 0.9999, 0.8327, 0.0122], ["N", 0.0004, 0.3348, 0.0134], ["Ga", 0.1678, 0.6666, 0.052], ["Ga", 0.3328, 0.9995, 0.0535], ["Ga", 0.1671, 0.1662, 0.0531], ["Ga", 0.3347, 0.5003, 0.052], ["Ga", 0.4992, 0.833, 0.0532], ["Ga", 0.5011, 0.3335, 0.0523], ["Ga", 0.6661, 0.6643, 0.0515], ["Ga", 0.8338, 0.0006, 0.053], ["Ga", 0.6675, 0.1675, 0.0522], ["Ga", 0.834, 0.501, 0.0528], ["Ga", 0.9996, 0.8326, 0.0522], ["Ga", 0.9997, 0.3339, 0.0527], ["N", 0.0, 0.5, 0.065], ["N", 0.1667, 0.8333, 0.065], ["N", 0.0, 0.0, 0.065], ["N", 0.1667, 0.3333, 0.065], ["N", 0.3333, 0.6667, 0.065], ["N", 0.3333, 0.1667, 0.065], ["N", 0.5, 0.5, 0.065], ["N", 0.6667, 0.8333, 0.065], ["N", 0.5, 0.0, 0.065], ["N", 0.6667, 0.3333, 0.065], ["N", 0.8333, 0.6667, 0.065], ["N", 0.8333, 0.1667, 0.065], ["Ga", 0.0, 0.5, 0.1044], ["Ga", 0.1667, 0.8333, 0.1044], ["Ga", 0.0, 0.0, 0.1044], ["Ga", 0.1667, 0.3333, 0.1044], ["Ga", 0.3333, 0.6667, 0.1044], ["Ga", 0.3333, 0.1667, 0.1044], ["Ga", 0.5, 0.5, 0.1044], ["Ga", 0.6667, 0.8333, 0.1044], ["Ga", 0.5, 0.0, 0.1044], ["Ga", 0.6667, 0.3333, 0.1044], ["Ga", 0.8333, 0.6667, 0.1044], ["Ga", 0.8333, 0.1667, 0.1044], ["N", 0.1667, 0.6667, 0.1172], ["N", 0.3333, 1.0, 0.1172], ["N", 0.1667, 0.1667, 0.1172], ["N", 0.3333, 0.5, 0.1172], ["N", 0.5, 0.8333, 0.1172], ["N", 0.5, 0.3333, 0.1172], ["N", 0.6667, 0.6667, 0.1172], ["N", 0.8333, 1.0, 0.1172], ["N", 0.6667, 0.1667, 0.1172], ["N", 0.8333, 0.5, 0.1172], ["N", 0.0, 0.8333, 0.1172], ["N", 1.0, 0.3333, 0.1172], ["Ga", 0.1667, 0.6667, 0.1566], ["Ga", 0.3333, 1.0, 0.1566], ["Ga", 0.1667, 0.1667, 0.1566], ["Ga", 0.3333, 0.5, 0.1566], ["Ga", 0.5, 0.8333, 0.1566], ["Ga", 0.5, 0.3333, 0.1566], ["Ga", 0.6667, 0.6667, 0.1566], ["Ga", 0.8333, 1.0, 0.1566], ["Ga", 0.6667, 0.1667, 0.1566], ["Ga", 0.8333, 0.5, 0.1566], ["Ga", 0.0, 0.8333, 0.1566], ["Ga", 1.0, 0.3333, 0.1566], ["N", 0.0, 0.5, 0.1694], ["N", 0.1667, 0.8333, 0.1694], ["N", 0.0, 0.0, 0.1694], ["N", 0.1667, 0.3333, 0.1694], ["N", 0.3333, 0.6667, 0.1694], ["N", 0.3333, 0.1667, 0.1694], ["N", 0.5, 0.5, 0.1694], ["N", 0.6667, 0.8333, 0.1694], ["N", 0.5, 0.0, 0.1694], ["N", 0.6667, 0.3333, 0.1694], ["N", 0.8333, 0.6667, 0.1694], ["N", 0.8333, 0.1667, 0.1694], ["Ga", 0.0, 0.5, 0.2087], ["Ga", 0.1667, 0.8333, 0.2087], ["Ga", 0.0, 0.0, 0.2087], ["Ga", 0.1667, 0.3333, 0.2087], ["Ga", 0.3333, 0.6667, 0.2087], ["Ga", 0.3333, 0.1667, 0.2087], ["Ga", 0.5, 0.5, 0.2087], ["Ga", 0.6667, 0.8333, 0.2087], ["Ga", 0.5, 0.0, 0.2087], ["Ga", 0.6667, 0.3333, 0.2087], ["Ga", 0.8333, 0.6667, 0.2087], ["Ga", 0.8333, 0.1667, 0.2087], ["N", 0.1667, 0.6667, 0.2216], ["N", 0.3333, 1.0, 0.2216], ["N", 0.1667, 0.1667, 0.2216], ["N", 0.3333, 0.5, 0.2216], ["N", 0.5, 0.8333, 0.2216], ["N", 0.5, 0.3333, 0.2216], ["N", 0.6667, 0.6667, 0.2216], ["N", 0.8333, 1.0, 0.2216], ["N", 0.6667, 0.1667, 0.2216], ["N", 0.8333, 0.5, 0.2216], ["N", 0.0, 0.8333, 0.2216], ["N", 1.0, 0.3333, 0.2216], ["H", 0.3333, 1.0, 0.2421], ["H", 0.1667, 0.1667, 0.2421], ["H", 0.3333, 0.5, 0.2421], ["H", 0.5, 0.8333, 0.2421], ["H", 0.6667, 0.6667, 0.2421], ["H", 0.6667, 0.1667, 0.2421], ["H", 0.8333, 0.5, 0.2421], ["H", 0.0, 0.8333, 0.2421], ["H", 1.0, 0.3333, 0.2421], ["P", 0.9743, 0.3348, 0.7024], ["O", 0.6653, 0.1993, 0.65], ["O", 0.2137, 0.8059, 0.6012], ["P", 0.8539, 0.5188, 0.9533], ["O", 0.5685, 0.8269, 0.6568], ["O", 0.3131, 0.8832, 0.751], ["N", 0.8541, 0.3304, 0.685], ["O", 0.2879, 0.4169, 0.6389], ["O", 0.6299, 0.754, 0.7441], ["Y", 0.117, 0.6245, 0.626], ["O", 0.6569, 0.8649, 0.9666], ["O", 0.582, 0.645, 0.8664], ["Y", 0.6216, 0.2851, 0.8497], ["P", 0.9195, 0.5106, 0.8046], ["Y", 0.2172, 0.8791, 0.8818], ["P", 0.5409, 0.9322, 0.856], ["O", 0.1586, 0.189, 0.8798], ["N", 0.7932, 0.6151, 0.6046], ["O", 0.0393, 0.2805, 0.7638], ["P", 0.3564, 0.3542, 0.7547], ["P", 0.4679, 0.7633, 0.8102], ["O", 0.03, 0.1784, 0.9234], ["Y", 0.1222, 0.8141, 0.7216], ["N", 0.3409, 0.7836, 0.8032], ["O", 0.7743, 0.9864, 0.921], ["O", 0.4578, 0.1381, 0.8806], ["O", 0.0986, 0.6407, 0.6707], ["O", 0.4941, 0.3371, 0.7572], ["O", 0.1948, 0.35, 0.5956], ["O", 0.2763, 0.2399, 0.9248], ["O", 0.5302, 0.5946, 0.664], ["N", 0.7334, 0.701, 0.7881], ["N", 0.9511, 0.4943, 0.5983], ["P", 0.404, 0.2685, 0.9444], ["O", 0.9869, 0.5195, 0.9639], ["O", 0.3281, 0.1789, 0.6013], ["N", 0.5223, 0.2701, 0.926], ["O", 0.515, 0.8506, 0.9249], ["O", 0.0038, 0.0258, 0.6019], ["P", 0.1895, 0.5975, 0.6866], ["O", 0.9583, 0.1938, 0.7103], ["N", 0.337, 0.1319, 0.9645], ["O", 0.3965, 0.5036, 0.753], ["O", 0.4005, 0.6762, 0.9624], ["O", 0.9857, 0.024, 0.9635], ["O", 0.9267, 0.4183, 0.7796], ["O", 0.1708, 0.5488, 0.76], ["P", 0.7046, 0.814, 0.7698], ["O", 0.8374, 0.9534, 0.7678], ["Y", 0.3926, 0.6981, 0.744], ["P", 0.8766, 0.5807, 0.8945], ["O", 0.2898, 0.9742, 0.6954], ["P", 0.0353, 0.4128, 0.7587], ["N", 0.1316, 0.4397, 0.6928], ["O", 0.0792, 0.9839, 0.9121], ["N", 0.9371, 0.3029, 0.8757], ["O", 0.8184, 0.4567, 0.6418], ["O", 0.5157, 0.4048, 0.8618], ["Y", 0.0241, 0.0961, 0.7399], ["O", 0.4281, 0.6083, 0.809], ["O", 0.6358, 0.8218, 0.6027], ["N", 0.3082, 0.6173, 0.6047], ["Y", 0.1542, 0.1781, 0.628], ["Y", 0.461, 0.848, 0.6212], ["O", 0.1971, 0.861, 0.9636], ["O", 0.2366, 0.6911, 0.7119], ["P", 0.4859, 0.6952, 0.6744], ["O", 0.7256, 0.3843, 0.9643], ["O", 0.3164, 0.1391, 0.6561], ["P", 0.8129, 0.4826, 0.6104], ["Y", 0.6941, 0.7122, 0.6321], ["P", 0.4838, 0.1314, 0.9103], ["P", 0.5239, 0.5127, 0.8829], ["N", 0.851, 0.6593, 0.9601], ["N", 0.9258, 0.7094, 0.7491], ["O", 0.5999, 0.6822, 0.9335], ["O", 0.405, 0.8706, 0.8718], ["O", 0.4646, 0.5031, 0.6008], ["N", 0.3481, 0.9918, 0.9218], ["O", 0.8776, 0.1785, 0.9629], ["P", 0.2732, 0.971, 0.769], ["O", 0.1694, 0.994, 0.7522], ["O", 0.9237, 0.2937, 0.6364], ["O", 0.3229, 0.65, 0.666], ["N", 0.5499, 0.3423, 0.8106], ["O", 0.2068, 0.8526, 0.8393], ["O", 0.1088, 0.8972, 0.6596], ["P", 0.0058, 0.17, 0.9546], ["O", 0.316, 0.2918, 0.7853], ["O", 0.8564, 0.4934, 0.9219], ["O", 0.8144, 0.6745, 0.9001], ["O", 0.5981, 0.0798, 0.8452], ["P", 0.4483, 0.2591, 0.7871], ["N", 0.0281, 0.3853, 0.886], ["P", 0.5395, 0.7593, 0.9478], ["O", 0.9563, 0.4002, 0.7314], ["P", 0.6445, 0.9755, 0.9101], ["O", 0.4438, 0.3989, 0.9611], ["O", 0.6206, 0.1043, 0.913], ["O", 0.4625, 0.9856, 0.966], ["P", 0.2745, 0.9916, 0.666], ["O", 0.8549, 0.8084, 0.6629], ["O", 0.1394, 0.2912, 0.966], ["P", 0.8448, 0.6547, 0.7752], ["Y", 0.4894, 0.1714, 0.6254], ["O", 0.1699, 0.8642, 0.7914], ["O", 0.0232, 0.0705, 0.6632], ["O", 0.5221, 0.0334, 0.599], ["P", 0.9898, 0.929, 0.673], ["O", 0.2515, 0.2575, 0.735], ["N", 0.5578, 0.8336, 0.8358], ["O", 0.4861, 0.7156, 0.7039], ["O", 0.0334, 0.6726, 0.8896], ["P", 0.2026, 0.778, 0.8133], ["P", 0.8201, 0.3037, 0.6542], ["P", 0.334, 0.9874, 0.9541], ["O", 0.0087, 0.9275, 0.7037], ["P", 0.1378, 0.1414, 0.9076], ["O", 0.6753, 0.3444, 0.5997], ["P", 0.3186, 0.4783, 0.6112], ["Y", 0.8422, 0.8212, 0.9318], ["N", 0.3958, 0.0989, 0.7841], ["Y", 0.5759, 0.5565, 0.8232], ["O", 0.5771, 0.8309, 0.7848], ["O", 0.7964, 0.4705, 0.8732], ["O", 0.6502, 0.9485, 0.8798], ["O", 0.3555, 0.9433, 0.648], ["N", 0.0675, 0.6258, 0.8138]]}, "structure_after_r2scan": {"lattice_angstrom": [[9.567, 5.524, 0.0], [-9.567, 5.524, 0.0], [0.0, 0.0, 49.769]], "sites_fractional": [["Ga", 0.9892, 0.5011, 0.5622], ["Ga", 0.1719, 0.8266, 0.5684], ["Ga", 0.0001, 0.9993, 0.5668], ["Ga", 0.1664, 0.3307, 0.5591], ["Ga", 0.3224, 0.656, 0.5654], ["Ga", 0.3275, 0.1641, 0.5649], ["Ga", 0.4975, 0.4999, 0.563], ["Ga", 0.6574, 0.8312, 0.5661], ["Ga", 0.4967, 0.0032, 0.5633], ["Ga", 0.6643, 0.3365, 0.5615], ["Ga", 0.8284, 0.6656, 0.5664], ["Ga", 0.8315, 0.1643, 0.558], ["N", 0.1623, 0.6606, 0.5506], ["N", 0.3283, 0.9981, 0.5514], ["N", 0.1627, 0.1616, 0.5498], ["N", 0.3333, 0.5005, 0.549], ["N", 0.4909, 0.8303, 0.5522], ["N", 0.4952, 0.3317, 0.5508], ["N", 0.6642, 0.6691, 0.5517], ["N", 0.8281, 0.9951, 0.5517], ["N", 0.6665, 0.1691, 0.5503], ["N", 0.8249, 0.5019, 0.5487], ["N", 0.0015, 0.8302, 0.554], ["N", 0.9969, 0.3334, 0.5505], ["Ga", 0.1673, 0.6673, 0.5121], ["Ga", 0.3311, 0.9989, 0.5125], ["Ga", 0.1663, 0.1643, 0.5115], ["Ga", 0.3346, 0.5019, 0.5109], ["Ga", 0.4983, 0.8321, 0.5127], ["Ga", 0.4983, 0.333, 0.5118], ["Ga", 0.6673, 0.6672, 0.5125], ["Ga", 0.833, 0.997, 0.5119], ["Ga", 0.6652, 0.1668, 0.5108], ["Ga", 0.8323, 0.5014, 0.5108], ["Ga", 0.0011, 0.8322, 0.5138], ["Ga", 0.0004, 0.335, 0.5108], ["N", 0.0, 0.5, 0.4987], ["N", 0.1667, 0.8333, 0.4987], ["N", 0.0, 0.0, 0.4987], ["N", 0.1667, 0.3333, 0.4987], ["N", 0.3333, 0.6667, 0.4987], ["N", 0.3333, 0.1667, 0.4987], ["N", 0.5, 0.5, 0.4987], ["N", 0.6667, 0.8333, 0.4987], ["N", 0.5, 0.0, 0.4987], ["N", 0.6667, 0.3333, 0.4987], ["N", 0.8333, 0.6667, 0.4987], ["N", 0.8333, 0.1667, 0.4987], ["Ga", 0.0, 0.5, 0.4594], ["Ga", 0.1667, 0.8333, 0.4594], ["Ga", 0.0, 0.0, 0.4594], ["Ga", 0.1667, 0.3333, 0.4594], ["Ga", 0.3333, 0.6667, 0.4594], ["Ga", 0.3333, 0.1667, 0.4594], ["Ga", 0.5, 0.5, 0.4594], ["Ga", 0.6667, 0.8333, 0.4594], ["Ga", 0.5, 0.0, 0.4594], ["Ga", 0.6667, 0.3333, 0.4594], ["Ga", 0.8333, 0.6667, 0.4594], ["Ga", 0.8333, 0.1667, 0.4594], ["N", 0.1667, 0.6667, 0.4465], ["N", 0.3333, 1.0, 0.4465], ["N", 0.1667, 0.1667, 0.4465], ["N", 0.3333, 0.5, 0.4465], ["N", 0.5, 0.8333, 0.4465], ["N", 0.5, 0.3333, 0.4465], ["N", 0.6667, 0.6667, 0.4465], ["N", 0.8333, 1.0, 0.4465], ["N", 0.6667, 0.1667, 0.4465], ["N", 0.8333, 0.5, 0.4465], ["N", 0.0, 0.8333, 0.4465], ["N", 1.0, 0.3333, 0.4465], ["Ga", 0.1667, 0.6667, 0.4072], ["Ga", 0.3333, 1.0, 0.4072], ["Ga", 0.1667, 0.1667, 0.4072], ["Ga", 0.3333, 0.5, 0.4072], ["Ga", 0.5, 0.8333, 0.4072], ["Ga", 0.5, 0.3333, 0.4072], ["Ga", 0.6667, 0.6667, 0.4072], ["Ga", 0.8333, 1.0, 0.4072], ["Ga", 0.6667, 0.1667, 0.4072], ["Ga", 0.8333, 0.5, 0.4072], ["Ga", 0.0, 0.8333, 0.4072], ["Ga", 1.0, 0.3333, 0.4072], ["N", 0.0, 0.5, 0.3943], ["N", 0.1667, 0.8333, 0.3943], ["N", 0.0, 0.0, 0.3943], ["N", 0.1667, 0.3333, 0.3943], ["N", 0.3333, 0.6667, 0.3943], ["N", 0.3333, 0.1667, 0.3943], ["N", 0.5, 0.5, 0.3943], ["N", 0.6667, 0.8333, 0.3943], ["N", 0.5, 0.0, 0.3943], ["N", 0.6667, 0.3333, 0.3943], ["N", 0.8333, 0.6667, 0.3943], ["N", 0.8333, 0.1667, 0.3943], ["Ga", 0.0, 0.5, 0.355], ["Ga", 0.1667, 0.8333, 0.355], ["Ga", 0.0, 0.0, 0.355], ["Ga", 0.1667, 0.3333, 0.355], ["Ga", 0.3333, 0.6667, 0.355], ["Ga", 0.3333, 0.1667, 0.355], ["Ga", 0.5, 0.5, 0.355], ["Ga", 0.6667, 0.8333, 0.355], ["Ga", 0.5, 0.0, 0.355], ["Ga", 0.6667, 0.3333, 0.355], ["Ga", 0.8333, 0.6667, 0.355], ["Ga", 0.8333, 0.1667, 0.355], ["N", 0.1667, 0.6667, 0.3422], ["N", 0.3333, 1.0, 0.3422], ["N", 0.1667, 0.1667, 0.3422], ["N", 0.3333, 0.5, 0.3422], ["N", 0.5, 0.8333, 0.3422], ["N", 0.5, 0.3333, 0.3422], ["N", 0.6667, 0.6667, 0.3422], ["N", 0.8333, 1.0, 0.3422], ["N", 0.6667, 0.1667, 0.3422], ["N", 0.8333, 0.5, 0.3422], ["N", 0.0, 0.8333, 0.3422], ["N", 1.0, 0.3333, 0.3422], ["H", 0.3333, 1.0, 0.3217], ["H", 0.1667, 0.1667, 0.3217], ["H", 0.3333, 0.5, 0.3217], ["H", 0.5, 0.8333, 0.3217], ["H", 0.6667, 0.6667, 0.3217], ["H", 0.6667, 0.1667, 0.3217], ["H", 0.8333, 0.5, 0.3217], ["H", 0.0, 0.8333, 0.3217], ["H", 1.0, 0.3333, 0.3217], ["Ga", 0.0033, 0.5044, 0.0007], ["Ga", 0.1711, 0.8354, 0.0002], ["Ga", 0.0044, 0.0042, 0.0015], ["Ga", 0.1683, 0.334, 0.0024], ["Ga", 0.3456, 0.6709, 0.9989], ["Ga", 0.3368, 0.1643, 0.0018], ["Ga", 0.497, 0.4871, 0.9972], ["Ga", 0.6686, 0.8356, 0.0026], ["Ga", 0.5009, 0.0016, 0.0024], ["Ga", 0.6786, 0.3421, 0.0002], ["Ga", 0.837, 0.668, 0.9981], ["Ga", 0.8384, 0.1696, 1.0], ["N", 0.1764, 0.6695, 0.0114], ["N", 0.3338, 0.9986, 0.0151], ["N", 0.1713, 0.1681, 0.014], ["N", 0.3387, 0.5006, 0.0116], ["N", 0.5025, 0.8358, 0.0141], ["N", 0.5066, 0.3322, 0.013], ["N", 0.6638, 0.6614, 0.0107], ["N", 0.8368, 0.0026, 0.0136], ["N", 0.6722, 0.17, 0.0118], ["N", 0.8402, 0.5073, 0.0146], ["N", 0.0033, 0.8362, 0.012], ["N", 0.0022, 0.3373, 0.0135], ["Ga", 0.1683, 0.6672, 0.0516], ["Ga", 0.3329, 0.9997, 0.0532], ["Ga", 0.1673, 0.1665, 0.0529], ["Ga", 0.335, 0.5007, 0.0518], ["Ga", 0.4995, 0.8333, 0.0529], ["Ga", 0.5013, 0.3338, 0.0521], ["Ga", 0.6661, 0.6644, 0.0513], ["Ga", 0.8339, 0.0009, 0.0527], ["Ga", 0.6678, 0.1678, 0.052], ["Ga", 0.8342, 0.5013, 0.0527], ["Ga", 0.0001, 0.8331, 0.0519], ["Ga", 0.9997, 0.3342, 0.0525], ["N", 0.0, 0.5, 0.065], ["N", 0.1667, 0.8333, 0.065], ["N", 0.0, 0.0, 0.065], ["N", 0.1667, 0.3333, 0.065], ["N", 0.3333, 0.6667, 0.065], ["N", 0.3333, 0.1667, 0.065], ["N", 0.5, 0.5, 0.065], ["N", 0.6667, 0.8333, 0.065], ["N", 0.5, 0.0, 0.065], ["N", 0.6667, 0.3333, 0.065], ["N", 0.8333, 0.6667, 0.065], ["N", 0.8333, 0.1667, 0.065], ["Ga", 0.0, 0.5, 0.1044], ["Ga", 0.1667, 0.8333, 0.1044], ["Ga", 0.0, 0.0, 0.1044], ["Ga", 0.1667, 0.3333, 0.1044], ["Ga", 0.3333, 0.6667, 0.1044], ["Ga", 0.3333, 0.1667, 0.1044], ["Ga", 0.5, 0.5, 0.1044], ["Ga", 0.6667, 0.8333, 0.1044], ["Ga", 0.5, 0.0, 0.1044], ["Ga", 0.6667, 0.3333, 0.1044], ["Ga", 0.8333, 0.6667, 0.1044], ["Ga", 0.8333, 0.1667, 0.1044], ["N", 0.1667, 0.6667, 0.1172], ["N", 0.3333, 1.0, 0.1172], ["N", 0.1667, 0.1667, 0.1172], ["N", 0.3333, 0.5, 0.1172], ["N", 0.5, 0.8333, 0.1172], ["N", 0.5, 0.3333, 0.1172], ["N", 0.6667, 0.6667, 0.1172], ["N", 0.8333, 1.0, 0.1172], ["N", 0.6667, 0.1667, 0.1172], ["N", 0.8333, 0.5, 0.1172], ["N", 0.0, 0.8333, 0.1172], ["N", 1.0, 0.3333, 0.1172], ["Ga", 0.1667, 0.6667, 0.1566], ["Ga", 0.3333, 1.0, 0.1566], ["Ga", 0.1667, 0.1667, 0.1566], ["Ga", 0.3333, 0.5, 0.1566], ["Ga", 0.5, 0.8333, 0.1566], ["Ga", 0.5, 0.3333, 0.1566], ["Ga", 0.6667, 0.6667, 0.1566], ["Ga", 0.8333, 1.0, 0.1566], ["Ga", 0.6667, 0.1667, 0.1566], ["Ga", 0.8333, 0.5, 0.1566], ["Ga", 0.0, 0.8333, 0.1566], ["Ga", 1.0, 0.3333, 0.1566], ["N", 0.0, 0.5, 0.1694], ["N", 0.1667, 0.8333, 0.1694], ["N", 0.0, 0.0, 0.1694], ["N", 0.1667, 0.3333, 0.1694], ["N", 0.3333, 0.6667, 0.1694], ["N", 0.3333, 0.1667, 0.1694], ["N", 0.5, 0.5, 0.1694], ["N", 0.6667, 0.8333, 0.1694], ["N", 0.5, 0.0, 0.1694], ["N", 0.6667, 0.3333, 0.1694], ["N", 0.8333, 0.6667, 0.1694], ["N", 0.8333, 0.1667, 0.1694], ["Ga", 0.0, 0.5, 0.2087], ["Ga", 0.1667, 0.8333, 0.2087], ["Ga", 0.0, 0.0, 0.2087], ["Ga", 0.1667, 0.3333, 0.2087], ["Ga", 0.3333, 0.6667, 0.2087], ["Ga", 0.3333, 0.1667, 0.2087], ["Ga", 0.5, 0.5, 0.2087], ["Ga", 0.6667, 0.8333, 0.2087], ["Ga", 0.5, 0.0, 0.2087], ["Ga", 0.6667, 0.3333, 0.2087], ["Ga", 0.8333, 0.6667, 0.2087], ["Ga", 0.8333, 0.1667, 0.2087], ["N", 0.1667, 0.6667, 0.2216], ["N", 0.3333, 1.0, 0.2216], ["N", 0.1667, 0.1667, 0.2216], ["N", 0.3333, 0.5, 0.2216], ["N", 0.5, 0.8333, 0.2216], ["N", 0.5, 0.3333, 0.2216], ["N", 0.6667, 0.6667, 0.2216], ["N", 0.8333, 1.0, 0.2216], ["N", 0.6667, 0.1667, 0.2216], ["N", 0.8333, 0.5, 0.2216], ["N", 0.0, 0.8333, 0.2216], ["N", 1.0, 0.3333, 0.2216], ["H", 0.3333, 1.0, 0.2421], ["H", 0.1667, 0.1667, 0.2421], ["H", 0.3333, 0.5, 0.2421], ["H", 0.5, 0.8333, 0.2421], ["H", 0.6667, 0.6667, 0.2421], ["H", 0.6667, 0.1667, 0.2421], ["H", 0.8333, 0.5, 0.2421], ["H", 0.0, 0.8333, 0.2421], ["H", 1.0, 0.3333, 0.2421], ["P", 0.966, 0.3448, 0.7041], ["O", 0.6996, 0.21, 0.6455], ["O", 0.2212, 0.7947, 0.6019], ["P", 0.8571, 0.5237, 0.9532], ["O", 0.5568, 0.8264, 0.6571], ["O", 0.2973, 0.8758, 0.7511], ["N", 0.8482, 0.3468, 0.6863], ["O", 0.2896, 0.4136, 0.6385], ["O", 0.6282, 0.7842, 0.7425], ["Y", 0.1142, 0.5943, 0.6273], ["O", 0.6636, 0.8622, 0.9661], ["O", 0.6274, 0.6424, 0.857], ["Y", 0.6364, 0.2913, 0.8451], ["P", 0.9118, 0.52, 0.8055], ["Y", 0.2181, 0.8829, 0.8809], ["P", 0.5382, 0.932, 0.8555], ["O", 0.1657, 0.1901, 0.8799], ["N", 0.79, 0.6264, 0.6043], ["O", 0.0252, 0.2813, 0.7653], ["P", 0.362, 0.3618, 0.7546], ["P", 0.4558, 0.7601, 0.8108], ["O", 0.0353, 0.1867, 0.9233], ["Y", 0.1168, 0.8216, 0.7204], ["N", 0.3353, 0.7919, 0.8051], ["O", 0.7787, 0.9917, 0.9207], ["O", 0.4756, 0.1526, 0.8802], ["O", 0.0949, 0.6471, 0.6705], ["O", 0.4875, 0.3253, 0.7535], ["O", 0.1972, 0.3429, 0.5954], ["O", 0.281, 0.2485, 0.9255], ["O", 0.528, 0.5966, 0.6616], ["N", 0.7186, 0.6979, 0.7845], ["N", 0.9461, 0.5046, 0.5979], ["P", 0.4099, 0.2748, 0.944], ["O", 0.9906, 0.5257, 0.9642], ["O", 0.3352, 0.1725, 0.6014], ["N", 0.5291, 0.2779, 0.9261], ["O", 0.5197, 0.8572, 0.9254], ["O", 0.0058, 0.0276, 0.602], ["P", 0.1839, 0.6036, 0.6869], ["O", 0.9457, 0.2016, 0.7114], ["N", 0.3431, 0.1379, 0.9644], ["O", 0.4148, 0.5144, 0.7531], ["O", 0.4067, 0.6793, 0.9623], ["O", 0.9912, 0.0321, 0.9636], ["O", 0.9246, 0.4272, 0.7813], ["O", 0.169, 0.5478, 0.7604], ["P", 0.6973, 0.8228, 0.7693], ["O", 0.8324, 0.9605, 0.7699], ["Y", 0.3873, 0.699, 0.7428], ["P", 0.8844, 0.5862, 0.8943], ["O", 0.2933, 0.9889, 0.6963], ["P", 0.0287, 0.4171, 0.76], ["N", 0.1245, 0.4476, 0.6951], ["O", 0.0839, 0.991, 0.9137], ["N", 0.9285, 0.3104, 0.8646], ["O", 0.8112, 0.4694, 0.642], ["O", 0.5063, 0.3915, 0.8561], ["Y", 0.0141, 0.1027, 0.7405], ["O", 0.4088, 0.6041, 0.809], ["O", 0.6304, 0.8248, 0.6025], ["N", 0.3094, 0.6099, 0.6041], ["Y", 0.1663, 0.1749, 0.6275], ["Y", 0.4465, 0.8463, 0.621], ["O", 0.2035, 0.8676, 0.963], ["O", 0.2385, 0.7042, 0.7111], ["P", 0.4765, 0.6893, 0.6732], ["O", 0.7304, 0.3879, 0.9645], ["O", 0.3358, 0.1609, 0.6573], ["P", 0.8097, 0.4953, 0.6102], ["Y", 0.6983, 0.7283, 0.6323], ["P", 0.4937, 0.1414, 0.9096], ["P", 0.5441, 0.5171, 0.875], ["N", 0.8519, 0.6629, 0.9603], ["N", 0.924, 0.7156, 0.7478], ["O", 0.6006, 0.6843, 0.9316], ["O", 0.4054, 0.8788, 0.8724], ["O", 0.4659, 0.4961, 0.6003], ["N", 0.3568, 0.0019, 0.9213], ["O", 0.8814, 0.1844, 0.9627], ["P", 0.2624, 0.9685, 0.7686], ["O", 0.1623, 0.9968, 0.7519], ["O", 0.9694, 0.3646, 0.6404], ["O", 0.3123, 0.6444, 0.6653], ["N", 0.5733, 0.3392, 0.8054], ["O", 0.2018, 0.8639, 0.8396], ["O", 0.1197, 0.9253, 0.6593], ["P", 0.0104, 0.177, 0.9542], ["O", 0.3418, 0.3136, 0.7865], ["O", 0.861, 0.4984, 0.9222], ["O", 0.8324, 0.688, 0.9006], ["O", 0.5993, 0.0789, 0.8444], ["P", 0.4584, 0.2562, 0.784], ["N", 0.0342, 0.373, 0.8728], ["P", 0.5438, 0.7616, 0.9468], ["O", 0.9471, 0.407, 0.7331], ["P", 0.649, 0.9816, 0.9097], ["O", 0.4493, 0.4042, 0.9613], ["O", 0.6287, 0.1115, 0.9136], ["O", 0.4669, 0.9904, 0.966], ["P", 0.2849, 0.0107, 0.6669], ["O", 0.8634, 0.8286, 0.6623], ["O", 0.1426, 0.2987, 0.966], ["P", 0.8381, 0.658, 0.7732], ["Y", 0.5034, 0.1808, 0.6263], ["O", 0.1611, 0.8689, 0.7919], ["O", 0.0275, 0.0917, 0.6631], ["O", 0.5218, 0.036, 0.5993], ["P", 0.9961, 0.9508, 0.6729], ["O", 0.2406, 0.2669, 0.7377], ["N", 0.5461, 0.8241, 0.837], ["O", 0.4724, 0.6956, 0.703], ["O", 0.0415, 0.6707, 0.8897], ["P", 0.1945, 0.784, 0.8136], ["P", 0.8357, 0.3347, 0.6547], ["P", 0.3408, 0.9945, 0.9533], ["O", 0.0119, 0.946, 0.7035], ["P", 0.1443, 0.147, 0.9079], ["O", 0.6732, 0.3558, 0.5996], ["P", 0.3216, 0.4731, 0.6106], ["Y", 0.8463, 0.8273, 0.931], ["N", 0.3903, 0.0946, 0.7829], ["Y", 0.5553, 0.5353, 0.8145], ["O", 0.5656, 0.8279, 0.7856], ["O", 0.7963, 0.4752, 0.8742], ["O", 0.6486, 0.9491, 0.8799], ["O", 0.3638, 0.9594, 0.6491], ["N", 0.0593, 0.6339, 0.8155]]}, "definitions": "The barrier for holes is the channel's valence edge less the insulator's, and that for electrons is the insulator's conduction edge less the channel's. By our own rule, the glass's valence edge passes over one filled level for every 20 anions, which in oxides usually puts it 0.2 to 0.7 eV under the highest, and with nitrogen can put it further. Its conduction edge passes over up to as many empty levels that are spread over fewer than ten atoms.", "run_times": ["r²SCAN and HSE06 on the channel's crystal (4 atoms): 11 s on 16 vCPUs (Intel Xeon).", "melt, quench and vibrations of the glass with PET-MAD, 6 runs (111 atoms): 2,135 to 3,174 s each on 4 vCPUs (AMD EPYC).", "r²SCAN relaxation of the glass in the DFT code, 4 runs (111 atoms): 310 to 670 s each on 16 vCPUs (AMD EPYC, Intel Xeon).", "levels of the glass in the DFT code, once with HSE06 and twice with dielectric-dependent PBE0, 4 runs (111 atoms): 219 to 534 s each on 16 vCPUs (AMD EPYC, Intel Xeon).", "r²SCAN relaxation of the glass in the DFT code, with no result, 2 runs: 648 to 773 s each on 16 vCPUs (AMD EPYC).", "melt and quench of the insulator on the channel with PET-MAD, 10 runs (296 atoms): 713 to 2,652 s each on 16 vCPUs (AMD EPYC, Intel Xeon).", "r²SCAN relaxation of the stack in the DFT code, 10 runs (386 atoms): 620 to 1,582 s each on 16 vCPUs (AMD EPYC, Intel Xeon)."]}